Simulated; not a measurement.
{"formula": "Ti6RuTe2", "space_group": "P-62m", "property": "optical response and colour of a metal", "method": {"name": "r²SCAN", "program": "dft", "known_error": "In our tests on 21 metals, its reflectance near 633 nm missed the measured one by 4 percentage points in the median, but by 19 to 28 in copper, TiN and AuAl₂, and in an earlier test by 38 in VN."}, "notes": ["The spectrum is that of independent particles, without local fields or spin–orbit coupling. The free electrons' damping isn't calculated, but taken as 0.1 eV. The transitions between bands are smeared by 0.1 eV, and their lifetimes, which would smooth peaks and dips, are left out.", "A reflectance is a flat surface's at normal incidence, and the colour is that of its mirror reflection in daylight. They and ε are means over polarisations. The film is free-standing and has that mean ε, and the sunlight is AM1.5G. The sphere is far smaller than the wavelength, and a value for a range is a mean over photon energy. The dip is the lowest clear local minimum from 390 to 750 nm, and its place is only rough.", "The lowest plasmon is taken as the first energy at which ε₁ rises through zero with an ε₂ under 2, or under 5 if that zero is sharp. The strongest peak of energy loss can lie far higher. Over 8 eV ε₁ often grazes zero, so the plasmon can be many eV wide, and another zero could have counted. Its energy hasn't been tested against measurement."], "values": {"unscreened_plasma_energy_of_free_electrons_eV": 3.16, "least_unscreened_plasma_energy_over_polarisations_eV": 1.91, "polarisation_of_plasmon_and_onset": "along c", "lowest_plasmon_eV": 17.84, "interband_onset_eV": null, "reflectance_percent": {"450 nm": 53, "550 nm": 52, "633 nm": 57, "650 nm": 58}, "permittivity_at_633_nm": {"ε1": -1.2, "ε2": 23}, "dip_in_reflectance": {"wavelength_nm": 520, "reflectance_percent": 51}, "interband_ε2": {"0.5 eV": 51, "0.75 eV": 46, "1 eV": 46, "1.25 eV": 34, "1.5 eV": 28, "2 eV": 22, "3 eV": 19, "5 eV": 7.9}, "plasmonic_quality_−ε1/ε2_at_633_nm": 0.05, "colour_CIELAB": {"L*": 78, "a*": 3, "b*": 0, "C*": 3}, "sunlight_absorbed_by_an_opaque_piece_percent": 42, "daylight_through_a_10_nm_film_percent": 22, "width_of_hyperbolic_range_eV": 0.0, "absorption_of_a_small_sphere_in_water_um2_per_um3": {"400 to 700 nm": 12, "700 to 1350 nm": 4.2}, "mean_interband_ε2_from_800_to_2500_nm": 41}, "structure": {"cell": {"a": 7.343, "c": 3.436}, "sites": [["Ti", "3f", 0.4008, 0, 0], ["Ti", "3g", 0.7518, 0, 0.5], ["Ru", "1a", 0, 0, 0], ["Te", "2d", "1/3", "2/3", 0.5]], "relaxed_in": "r²SCAN", "starting_structure": "a calculated one from the Open Quantum Materials Database"}, "ground_state": {"method": "r²SCAN", "program": "dft", "energy_above_hull_meV_per_atom": 110, "magnetic_order": "none"}, "notes_on_the_results": {"notes": ["The free electrons' plasma energy is 3.16 eV (1.9 across c and 4.8 along c). The plasmon is given for light polarised along c, where the crystal conducts best. That polarisation's ε₁ first rises through zero at 0.92 eV, but with an ε₂ of 45 that is too damped to count as a plasmon. The lowest zero that is sharp, or has little loss, is the plasmon at 17.84 eV.", "For light polarised along c, the ε₂ of the transitions between bands is already over 1 at 0.3 eV, the lowest energy that is looked at, so no onset is given. A clear window, in which it stays under 1 just above the plasmon, is looked for only where the plasmon lies under 5 eV.", "At 633 nm, depending on the polarisation, it reflects 56% across c and 59% along c, a contrast of 3 points.", "The absorption of a small sphere of it in water has no strong, clear peak between 0.5 and 5 eV, but rises to 58 μm² per μm³ by 5 eV. The sphere's plasmon needs ε₁ near −3.5 and a small ε₂.", "From 0.3 eV, the lowest energy that is looked at, to 0.92 eV, ε₁ is negative for one polarisation and positive for another, and that is the widest of several such stretches. But to count as hyperbolic it has to be larger in size than ε₂ in both, and no such range is 0.05 eV wide. Within that stretch it comes nearest at 0.57 eV, where ε is 18 + 51i across c and −22 + 62i along c."]}, "run_times": {"this_property": ["r²SCAN single point with independent-particle optics (9 atoms, 468 k-points, 145 bands, k·p interpolation between the k-points): 1.8 min on 4 vCPUs (AMD EPYC)."]}}